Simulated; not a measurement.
{"formula": "RuPt", "space_group": "Pmmn", "property": "plasma frequency and Fermi velocity", "method": {"name": "r²SCAN", "program": "The DFT code and BoltzTraP2 26.3.1", "known_error": "In our tests on 28 metals, its plasma frequencies missed the measured ones by 13% in the median and were mostly too high, most of all in the magnets Fe and FeSn, at 1.7 and 2.6 times the measured."}, "notes": ["BoltzTraP2 interpolated the bands from 1404 irreducible k-points. The sums over the Fermi surface are at 300 K, without spin–orbit coupling. The plasma frequency is Drude's, unscreened. All electrons are taken to have one mean free path λ, which isn't calculated. Correlations that make electrons heavier are left out."], "caution": "The crystal's structure or ground state is in some doubt; see the notes after the results.", "values": {"plasma_frequency_eV": 7.04, "rms_fermi_velocity_1e5_m_per_s": 5.68, "resistivity_times_mean_free_path_1e-16_ohm_m2": 6.06, "lowest_plasma_frequency_eV": 5.48, "highest_plasma_frequency_eV": 7.82, "resistivity_times_mean_free_path_along_best_axis_1e-16_ohm_m2": 4.82, "resistivity_times_mean_free_path_along_worst_axis_1e-16_ohm_m2": 9.54}, "structure": {"origin_choice": 2, "cell": {"a": 2.722, "b": 3.83, "c": 5.517}, "sites": [["Ru", "2a", 0.25, 0.25, 0.1114], ["Pt", "2a", 0.25, 0.25, 0.6312]], "relaxed_in": "r²SCAN", "starting_structure": "a calculated one from the Alexandria database"}, "ground_state": {"method": "r²SCAN", "program": "dft", "energy_above_hull_meV_per_atom": 34, "magnetic_order": "none"}, "notes_on_the_results": {"notes": ["The plasma frequency is 7.82 eV along a, 7.59 along c and 5.48 along b, with a root mean square of 7.04. On their own k-mesh, these sums have 0.85 states per eV and atom at the Fermi level.", "The resistivity times λ is 4.82 × 10⁻¹⁶ Ω m² along a, 5.47 along c and 9.54 along b, with a harmonic mean of 6.06.", "The remaining notes are on the crystal's structure and ground state.", "The crystal lies 34 meV per atom above another structure of this formula, one from Alexandria in space group P4/nmm."]}, "run_times": {"this_property": ["r²SCAN single point with band energies, 4 runs (4 atoms, 700 k-points): from 9 s (bands at 560 k-points) to 34 s (bands at 320 k-points) on 4 vCPUs, summing to 69 s.", "r²SCAN single point with band energies (4 atoms, 700 k-points, bands at 1,404 k-points): 11 s on 16 vCPUs (Intel Xeon).", "BoltzTraP2, band interpolation and Boltzmann transport, 3 runs (4 atoms, 7 bands): from 12 s (220 irreducible k-points) to 19 s (1,404 irreducible k-points) on 4 vCPUs (Intel Xeon), summing to 43 s.", "Together these used 10 vCPU-minutes."]}}